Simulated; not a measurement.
{"formula": "Cs3Sn2Br4Cl3", "space_group": "Immm", "property": "band gap", "method": {"name": "HSE06, without phonons or spin–orbit coupling, but for the values that name the coupling", "program": "dft", "known_error": "In our tests on 31 oxides and halides of Zn, Cd, Ga, In, Ge, Sn or Sb, HSE06's gap was nearly always narrower than the measured one, by 0.55 eV on average."}, "notes": ["The change that spin–orbit coupling makes to the gap is from HSE06 made self-consistent with it.", "If this is a halide perovskite, its gap with the coupling is far too narrow: in our tests by 0.5 eV with germanium, and in static cubic cells by 1.1 to 2.1 with tin and 1.5 with lead.", "Coordinates of k are in the reciprocal axes of the conventional cell."], "values": {"band_gap_eV": 1.42, "gap_type": "direct", "valence_top_at": "zone-boundary point k = (0.5, 0.5, 0)", "conduction_bottom_at": "zone-boundary point k = (0.5, 0.5, 0)", "least_direct_gap_eV": 1.42, "band_gap_with_spin_orbit_eV": 1.27, "least_direct_gap_with_spin_orbit_eV": 1.27}, "structure": {"cell": {"a": 5.521, "b": 5.759, "c": 28.812}, "sites": [["Cs", "2a", 0, 0, 0], ["Cs", "4i", 0, 0, 0.1785], ["Sn", "4i", 0, 0, 0.4031], ["Br", "4i", 0, 0, 0.3016], ["Br", "4j", 0.5, 0, 0.0916], ["Cl", "2c", 0.5, 0.5, 0], ["Cl", "4j", 0.5, 0, 0.4057]], "relaxed_in": "r²SCAN+rVV10", "starting_structure": "a calculated one from the Alexandria database"}, "ground_state": {"method": "r²SCAN+rVV10", "program": "dft", "energy_above_hull_meV_per_atom": 16, "band_gap_eV": 1.09, "band_gap_with_spin_orbit_eV": 0.96, "magnetic_order": "none"}, "notes_on_the_results": {"notes": ["The remaining notes are on the crystal's structure and ground state.", "The crystal's relaxation began in space group Imm2 with 12 atoms in the primitive cell, and ended within 0.03 Å of the higher symmetry of space group Immm."]}, "run_times": {"this_property": ["HSE06 single point with band energies (12 atoms, 35 k-points, bands at 2 k-points): 33 s on 32 vCPUs (Intel Xeon).", "HSE06 single point with band energies (12 atoms, 9 k-points, bands at 1 k-point): 6 s on 16 vCPUs (AMD EPYC).", "HSE06+SOC single point with band energies (12 atoms, 9 k-points, bands at 1 k-point): 28 s on 16 vCPUs (AMD EPYC).", "Together these used 27 vCPU-minutes."]}}